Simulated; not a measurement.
{"material": "amorphous Si₅₄B₂₃Ca₁₈Al₅ oxide", "nominal_atomic_percent": {"Al": 1.87, "B": 8.58, "Ca": 6.72, "O": 62.69, "Si": 20.15}, "how_its_cells_were_made": "The learned potential PET-MAD-S 1.6 cooled 6 melts of about 99 atoms (starting temperature 3900 to 4400 K) at 110 to 120 K/ps, with its pressure corrected to DFT's, to 45% of their starting temperature, and then to 300 K in a few ps. VASP, in r²SCAN+rVV10 without spin, then relaxed each glass's atoms and volume at 0 K. Springs kept the hot anions from pairing. So fast a quench leaves more disorder than a real glass has, and the composition may really crystallise or unmix.", "cell": "Number 6 of 6. One cell's values scatter about the glass's.", "atoms_in_the_cell": {"Al": 2, "B": 8, "Ca": 7, "O": 62, "Si": 20}, "structure": {"method": "A learned potential's quench, last relaxed in r²SCAN+rVV10 by our DFT code.", "cubic_cell_side_angstrom": 11.02, "positions_angstrom": {"Al": [[6.87, 1.59, 1.9], [8.34, 10.21, 6.45]], "B": [[4.19, 2.01, 5.61], [10.77, 8.69, 5.99], [9.97, 5.31, 2.8], [9.06, 3.34, 1.61], [7.42, 6.48, 5.92], [1.26, 8.03, 7.73], [2.44, 8.83, 2.25], [7.78, 7.36, 3.8]], "Ca": [[1.54, 3.88, 4.6], [8.79, 7.89, 8.48], [6.99, 4.08, 4.11], [1.12, 0.38, 7.06], [8.11, 6.75, 1.1], [0.82, 9.6, 0.23], [5.04, 8.59, 0.33]], "O": [[7.76, 6.11, 3.27], [8.07, 8.47, 3.0], [7.33, 8.88, 0.58], [6.2, 5.6, 5.67], [5.76, 10.51, 9.9], [8.58, 5.62, 5.9], [5.04, 9.14, 5.14], [3.47, 6.46, 10.05], [3.16, 9.07, 3.4], [4.9, 7.09, 3.49], [7.63, 0.07, 2.18], [5.96, 1.6, 0.43], [3.49, 2.74, 1.84], [0.21, 0.08, 1.71], [0.43, 5.3, 8.99], [4.1, 3.42, 8.49], [8.92, 2.99, 5.53], [1.67, 1.8, 0.17], [4.45, 6.21, 7.63], [0.97, 2.7, 2.44], [5.79, 2.15, 3.17], [10.94, 8.18, 4.75], [3.3, 6.24, 1.63], [7.44, 9.65, 8.01], [5.37, 2.65, 6.29], [3.79, 1.11, 9.91], [5.63, 9.41, 2.5], [3.71, 2.93, 4.51], [1.11, 6.75, 0.08], [2.62, 8.2, 8.2], [1.5, 6.05, 4.06], [2.89, 9.12, 1.01], [2.16, 4.39, 7.09], [5.14, 8.29, 8.99], [0.83, 9.1, 6.81], [5.0, 4.58, 2.89], [1.17, 8.3, 2.43], [6.4, 4.36, 8.03], [9.54, 6.75, 10.3], [9.57, 4.65, 1.66], [6.12, 1.82, 8.8], [1.71, 2.26, 8.65], [1.45, 10.85, 9.41], [1.11, 6.8, 6.98], [9.51, 8.86, 6.53], [9.92, 1.44, 3.63], [7.52, 7.62, 5.11], [10.12, 4.56, 3.97], [10.36, 6.6, 2.68], [3.06, 1.93, 6.56], [2.07, 4.36, 0.37], [9.83, 2.31, 1.16], [9.57, 0.44, 6.2], [10.83, 4.57, 6.49], [0.45, 2.07, 5.63], [4.48, 0.71, 5.13], [0.27, 7.97, 8.91], [5.82, 6.48, 1.06], [7.12, 6.82, 7.38], [7.81, 3.12, 2.04], [5.01, 10.42, 7.34], [6.99, 10.81, 5.57]], "Si": [[5.89, 9.71, 8.48], [2.03, 2.96, 1.2], [5.42, 10.59, 5.75], [2.18, 1.17, 9.82], [4.47, 3.03, 3.07], [5.54, 3.0, 7.87], [10.77, 1.48, 2.23], [4.7, 8.69, 3.65], [5.4, 1.08, 10.07], [2.51, 5.93, 0.26], [9.97, 1.68, 5.24], [2.76, 3.02, 7.71], [3.84, 7.29, 8.67], [4.83, 6.08, 2.23], [7.26, 9.54, 2.05], [0.87, 5.31, 7.43], [5.93, 5.71, 7.26], [0.05, 6.64, 9.88], [0.61, 7.25, 3.58], [9.58, 4.49, 5.51]]}}, "density": {"method": "The volume that VASP's r²SCAN+rVV10 gave after the learned potential's quench.", "known_error": "It was 4% from the measured density (root mean square) in 45 oxide glasses and dense films.", "g_per_cm3": 2.45}, "thermal_conductivity": {"method": "Calculated by the harmonic theory of Allen and Feldman, in r²SCAN+rVV10 without spin, by our plane-wave PAW DFT code. That relaxed the cell's atoms again at its volume, to 0.003 eV/Å, and found its force constants by perturbation theory, at 500 eV and Γ. They were interpolated to 4×4×4 wavevectors, with the long-ranged forces of the Born charges. A mode's diffusivity sums its couplings to the others by the heat flux, and we gave that sum's delta function a Gaussian's standard deviation of 1.5 meV, which is four spacings of the lower half of the modes. The modes have Bose–Einstein statistics, and the structure is frozen at every temperature. Anharmonicity, the long free paths of sound waves, any electrons' heat and a film's interfaces are left out.", "known_error": "It usually reads low, and it failed its check on films. For about 55 bulk oxide glasses at room temperature, it gave a median 0.8 of the measured value, and 0.65 to 1.1 for eight in ten. About a quarter of those were measured as diffusivities, which we multiplied by our own heat capacities. For 19 oxide and nitride films the median was 0.8 too, but that range was 0.5 to 1.6, and it predicted the changes between one laboratory's films no better than assuming none. In–Zn and In–Ga–Zn oxides read 0.45 to 0.75, and no oxide of Hf or Zr could be checked. Other temperatures are nearly unchecked, and the cold values can be much lower still, as Si₃N₄'s was at 100 K.", "at_300_k_w_per_m_k": 0.784, "along_x_y_and_z_at_300_k_w_per_m_k": [0.754, 0.808, 0.79], "by_temperature_w_per_m_k": {"100 K": 0.4, "150 K": 0.551, "200 K": 0.654, "250 K": 0.729, "300 K": 0.784, "400 K": 0.86, "500 K": 0.907, "600 K": 0.938}}, "dielectric_response": {"method": "Perturbation theory in r²SCAN+rVV10 by our DFT code, on a shifted 2×2×2 mesh, with the ions' part from the harmonic modes at Γ. One soft mode can dominate that part in a cell.", "known_error": "These weren't themselves checked against measurements. In 356 oxide cells both constants were a median 2% above those of a method in VASP, whose static constant erred by about 25% against measured oxides. That one was 1.6 to 1.8 times too high for five of nine films with much La or Zr, and only 0.4 to 0.6 of the four highest measured constants, those of Nb₂O₅, SrTa₂O₆, LaLuO₃ and a bismuth borate.", "electronic_dielectric_constant": 2.38, "static_dielectric_constant": 5.48, "mean_born_charges_e": {"Al": 2.81, "B": 2.25, "Ca": 2.33, "O": -1.66, "Si": 3.14}}, "run_times": ["r²SCAN+rVV10 relaxation, perturbation theory with a field and Allen–Feldman sums in our DFT code (99 atoms): 348 s on 16 vCPUs (AMD EPYC)."]}